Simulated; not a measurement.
{"series": "Ions by the loss of Cl from CHₙFCl, in the gas", "what_changes": "the number of H ligands, n", "about": "These values are gathered from the members' own records, and the series may have further members that aren't given here. A pair of members is compared in the methods that have both. The methods disagree on it if two put it in opposite orders, each by more than any stated margin, and it's otherwise too close to tell if one is within that margin. Signs are counted likewise. A percentage is null where the mean size is within the margin. Agreement between methods doesn't show that they're right.", "quantities": [{"quantity": "the threshold at 0 K of dissociative attachment, with the electron on what is lost, in eV", "methods_and_checks": ["A threshold is the least energy that an electron has to bring for the parts at rest, with no barrier or resonance calculated, and a negative one means that the step gives out energy. Single points in PySCF, in a triple-zeta basis with diffuse functions (quadruple zeta for CCSD(T)), on ωB97X-D3(BJ) structures, with a shared spin–orbit shift and, unless the value is vertical, zero-point energy. A member may never have been made. Each ion has the lowest form that any start reached. Other isomers weren't searched for, and may lie lower. Thresholds of attachment aren't checked against measurements."], "members": [{"member": "e⁻ + CFCl → CF + Cl⁻", "ωB97M-V": -0.12, "PBE0-D3(BJ)": -0.06, "r²SCAN-D4": -0.08, "B2GP-PLYP-D3(BJ)": -0.23, "CCSD(T)": -0.15}, {"member": "e⁻ + CHFCl → CHF + Cl⁻", "ωB97M-V": -0.16, "PBE0-D3(BJ)": 0.28, "r²SCAN-D4": 0.2, "B2GP-PLYP-D3(BJ)": -0.02, "CCSD(T)": -0.17}, {"member": "e⁻ + CH2FCl → CH2F + Cl⁻", "ωB97M-V": 0.04, "PBE0-D3(BJ)": 0.04, "r²SCAN-D4": -0.1, "B2GP-PLYP-D3(BJ)": -0.02, "CCSD(T)": 0.04}], "agreement": {"margin": 0.05, "all methods": {"on_each_member's_sign": {"agree": 1, "disagree": 1, "too_close_to_tell": 1}, "on_each_pair's_order": {"agree": 0, "disagree": 1, "too_close_to_tell": 2}}, "PBE0-D3(BJ) against ωB97M-V": {"on_each_member's_sign": {"agree": 1, "disagree": 1, "too_close_to_tell": 1}, "on_each_pair's_order": {"agree": 1, "disagree": 1, "too_close_to_tell": 1}, "mean_difference": 0.167, "mean_absolute_difference_as_percent_of_the_mean_size": 156.2, "mean_absolute_difference_in_changes_between_members_as_percent_of_their_mean_size": 220.0}, "r²SCAN-D4 against ωB97M-V": {"on_each_member's_sign": {"agree": 1, "disagree": 1, "too_close_to_tell": 1}, "on_each_pair's_order": {"agree": 0, "disagree": 1, "too_close_to_tell": 2}, "mean_difference": 0.0867, "mean_absolute_difference_as_percent_of_the_mean_size": 168.8, "mean_absolute_difference_in_changes_between_members_as_percent_of_their_mean_size": 250.0}, "B2GP-PLYP-D3(BJ) against ωB97M-V": {"on_each_member's_sign": {"agree": 1, "disagree": 0, "too_close_to_tell": 2}, "on_each_pair's_order": {"agree": 1, "disagree": 0, "too_close_to_tell": 2}, "mean_difference": -0.01, "mean_absolute_difference_as_percent_of_the_mean_size": 96.9, "mean_absolute_difference_in_changes_between_members_as_percent_of_their_mean_size": 125.0}, "CCSD(T) against ωB97M-V": {"on_each_member's_sign": {"agree": 2, "disagree": 0, "too_close_to_tell": 1}, "on_each_pair's_order": {"agree": 2, "disagree": 0, "too_close_to_tell": 1}, "mean_difference": -0.0133, "mean_absolute_difference_as_percent_of_the_mean_size": 12.5, "mean_absolute_difference_in_changes_between_members_as_percent_of_their_mean_size": 15.0}}}, {"quantity": "the threshold at 0 K of dissociative ionisation, in eV", "methods_and_checks": ["A threshold is the least energy that an electron has to bring for the parts at rest, with no barrier or resonance calculated, and a negative one means that the step gives out energy. Single points in PySCF, in a triple-zeta basis with diffuse functions (quadruple zeta for CCSD(T)), on ωB97X-D3(BJ) structures, with a shared spin–orbit shift and, unless the value is vertical, zero-point energy. A member may never have been made. Each ion has the lowest form that any start reached. Other isomers weren't searched for, and may lie lower. The check that follows covers only the members that are marked as within it. On 16 measured thresholds of dissociative ionisation (of halomethanes, three hydrides and three carbonyls), ωB97M-V is off by a mean of 0.25 eV (2.1%), which passes the limit of 3% that was set beforehand, as do its trends."], "members": [{"member": "e⁻ + CFCl → CF⁺ + Cl + 2 e⁻", "note": "It's within the check.", "ωB97M-V": 12.57, "PBE0-D3(BJ)": 12.85, "r²SCAN-D4": 12.94, "B2GP-PLYP-D3(BJ)": 12.51, "CCSD(T)": 12.44}, {"member": "e⁻ + CH2FCl → CH2F⁺ + Cl + 2 e⁻", "note": "It's within the check.", "ωB97M-V": 12.58, "PBE0-D3(BJ)": 12.72, "r²SCAN-D4": 12.73, "B2GP-PLYP-D3(BJ)": 12.5, "CCSD(T)": 12.56}], "agreement": {"margin": 0.05, "all methods": {"on_each_member's_sign": {"agree": 2, "disagree": 0}, "on_each_pair's_order": {"agree": 0, "disagree": 1}}, "PBE0-D3(BJ) against ωB97M-V": {"on_each_member's_sign": {"agree": 2, "disagree": 0}, "on_each_pair's_order": {"agree": 0, "disagree": 0, "too_close_to_tell": 1}, "mean_difference": 0.21, "mean_absolute_difference_as_percent_of_the_mean_size": 1.7, "mean_absolute_difference_in_changes_between_members_as_percent_of_their_mean_size": null}, "r²SCAN-D4 against ωB97M-V": {"on_each_member's_sign": {"agree": 2, "disagree": 0}, "on_each_pair's_order": {"agree": 0, "disagree": 0, "too_close_to_tell": 1}, "mean_difference": 0.26, "mean_absolute_difference_as_percent_of_the_mean_size": 2.1, "mean_absolute_difference_in_changes_between_members_as_percent_of_their_mean_size": null}, "B2GP-PLYP-D3(BJ) against ωB97M-V": {"on_each_member's_sign": {"agree": 2, "disagree": 0}, "on_each_pair's_order": {"agree": 0, "disagree": 0, "too_close_to_tell": 1}, "mean_difference": -0.07, "mean_absolute_difference_as_percent_of_the_mean_size": 0.6, "mean_absolute_difference_in_changes_between_members_as_percent_of_their_mean_size": null}, "CCSD(T) against ωB97M-V": {"on_each_member's_sign": {"agree": 2, "disagree": 0}, "on_each_pair's_order": {"agree": 0, "disagree": 0, "too_close_to_tell": 1}, "mean_difference": -0.075, "mean_absolute_difference_as_percent_of_the_mean_size": 0.6, "mean_absolute_difference_in_changes_between_members_as_percent_of_their_mean_size": null}}}, {"quantity": "the threshold at 0 K of dissociative attachment, with the electron on what remains, in eV", "methods_and_checks": ["A threshold is the least energy that an electron has to bring for the parts at rest, with no barrier or resonance calculated, and a negative one means that the step gives out energy. Single points in PySCF, in a triple-zeta basis with diffuse functions (quadruple zeta for CCSD(T)), on ωB97X-D3(BJ) structures, with a shared spin–orbit shift and, unless the value is vertical, zero-point energy. A member may never have been made. Each ion has the lowest form that any start reached. Other isomers weren't searched for, and may lie lower. Thresholds of attachment aren't checked against measurements."], "members": [{"member": "e⁻ + CFCl → CF⁻ + Cl", "ωB97M-V": 3.01, "PBE0-D3(BJ)": 2.88, "r²SCAN-D4": 2.8, "B2GP-PLYP-D3(BJ)": 2.83, "CCSD(T)": 2.95}, {"member": "e⁻ + CH2FCl → CH2F⁻ + Cl", "ωB97M-V": 3.41, "PBE0-D3(BJ)": 3.55, "r²SCAN-D4": 3.48, "B2GP-PLYP-D3(BJ)": 3.39, "CCSD(T)": 3.37}], "agreement": {"margin": 0.05, "all methods": {"on_each_member's_sign": {"agree": 2, "disagree": 0}, "on_each_pair's_order": {"agree": 1, "disagree": 0}}, "PBE0-D3(BJ) against ωB97M-V": {"on_each_member's_sign": {"agree": 2, "disagree": 0}, "on_each_pair's_order": {"agree": 1, "disagree": 0}, "mean_difference": 0.005, "mean_absolute_difference_as_percent_of_the_mean_size": 4.2, "mean_absolute_difference_in_changes_between_members_as_percent_of_their_mean_size": 67.5}, "r²SCAN-D4 against ωB97M-V": {"on_each_member's_sign": {"agree": 2, "disagree": 0}, "on_each_pair's_order": {"agree": 1, "disagree": 0}, "mean_difference": -0.07, "mean_absolute_difference_as_percent_of_the_mean_size": 4.4, "mean_absolute_difference_in_changes_between_members_as_percent_of_their_mean_size": 70.0}, "B2GP-PLYP-D3(BJ) against ωB97M-V": {"on_each_member's_sign": {"agree": 2, "disagree": 0}, "on_each_pair's_order": {"agree": 1, "disagree": 0}, "mean_difference": -0.1, "mean_absolute_difference_as_percent_of_the_mean_size": 3.1, "mean_absolute_difference_in_changes_between_members_as_percent_of_their_mean_size": 40.0}, "CCSD(T) against ωB97M-V": {"on_each_member's_sign": {"agree": 2, "disagree": 0}, "on_each_pair's_order": {"agree": 1, "disagree": 0}, "mean_difference": -0.05, "mean_absolute_difference_as_percent_of_the_mean_size": 1.6, "mean_absolute_difference_in_changes_between_members_as_percent_of_their_mean_size": 5.0}}}]}